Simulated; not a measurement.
{"formula": "Ca3La2Rh2", "space_group": "C2/m", "property": "optical response and colour of a metal", "method": {"name": "r²SCAN", "program": "dft", "known_error": "In our tests on 21 metals, its reflectance near 633 nm missed the measured one by 4 percentage points in the median, but by 19 to 28 in copper, TiN and AuAl₂, and in an earlier test by 38 in VN."}, "notes": ["The spectrum is that of independent particles, without local fields or spin–orbit coupling. The free electrons' damping isn't calculated, but taken as 0.1 eV. The transitions between bands are smeared by 0.1 eV, and their lifetimes, which would smooth peaks and dips, are left out.", "A reflectance is a flat surface's at normal incidence, and the colour is that of its mirror reflection in daylight. They and ε are means over polarisations. The film is free-standing and has that mean ε, and the sunlight is AM1.5G. The sphere is far smaller than the wavelength, and a value for a range is a mean over photon energy.", "r²SCAN misplaces the f levels of La, so the transitions from or to them are unreliable.", "The lowest plasmon is taken as the first energy at which ε₁ rises through zero with an ε₂ under 2, or under 5 if that zero is sharp. The strongest peak of energy loss can lie far higher. Over 8 eV ε₁ often grazes zero, so the plasmon can be many eV wide, and another zero could have counted. Its energy hasn't been tested against measurement."], "values": {"unscreened_plasma_energy_of_free_electrons_eV": 2.19, "least_unscreened_plasma_energy_over_polarisations_eV": 2.0, "polarisation_of_plasmon_and_onset": "in the direction in which the crystal conducts best", "lowest_plasmon_eV": 9.38, "interband_onset_eV": null, "reflectance_percent": {"450 nm": 45, "550 nm": 51, "633 nm": 52, "650 nm": 52}, "permittivity_at_633_nm": {"ε1": -0.29, "ε2": 16}, "interband_ε2": {"0.5 eV": 57, "0.75 eV": 39, "1 eV": 33, "1.25 eV": 24, "1.5 eV": 20, "2 eV": 17, "3 eV": 11, "5 eV": 5.2}, "plasmonic_quality_−ε1/ε2_at_633_nm": 0.02, "colour_CIELAB": {"L*": 77, "a*": 1, "b*": 5, "C*": 5}, "sunlight_absorbed_by_an_opaque_piece_percent": 45, "daylight_through_a_10_nm_film_percent": 32, "width_of_hyperbolic_range_eV": 0.0, "absorption_of_a_small_sphere_in_water_um2_per_um3": {"400 to 700 nm": 22, "700 to 1350 nm": 6.8}, "mean_interband_ε2_from_800_to_2500_nm": 32}, "structure": {"cell": {"a": 13.05, "b": 3.978, "c": 8.82, "beta": 111.54}, "sites": [["Ca", "2a", 0, 0, 0], ["Ca", "4i", 0.1271, 0, 0.4204], ["La", "4i", 0.3249, 0, 0.1887], ["Rh", "4i", 0.3094, 0, 0.8021]], "relaxed_in": "r²SCAN", "starting_structure": "a calculated one from the Alexandria database"}, "ground_state": {"method": "r²SCAN", "program": "dft", "energy_above_hull_meV_per_atom": 7, "magnetic_order": "none"}, "notes_on_the_results": {"notes": ["The free electrons' plasma energy is 2.19 eV (2.4 at 52° from c, 2.1 along b and 2.0 at 30° from a). The plasmon is given for light polarised in the direction in which the crystal conducts best. With the transitions between bands, the lowest plasmon lies at 9.38 eV, where that polarisation's ε₁ rises through zero and ε₂, with the free electrons' part, is 0.79.", "For light polarised in the direction in which the crystal conducts best, the ε₂ of the transitions between bands is already over 1 at 0.3 eV, the lowest energy that is looked at, so no onset is given. A clear window, in which it stays under 1 just above the plasmon, is looked for only where the plasmon lies under 5 eV.", "At 633 nm, by axis, ε is −5.6 + 13i at 8° from c, 0.42 + 14i nearly perpendicular to the bc plane and 4.3 + 22i along b. Depending on the polarisation, the reflectance runs from 49 to 56%, a contrast of 7 points.", "The absorption of a small sphere of it in water has no strong, clear peak between 0.5 and 5 eV, but rises to 94 μm² per μm³ by 5 eV. The sphere's plasmon needs ε₁ near −3.5 and a small ε₂.", "From 0.3 eV, the lowest energy that is looked at, to 1.10 eV, ε₁ is negative for one polarisation and positive for another, and that is the widest of several such stretches. But to count as hyperbolic it has to be larger in size than ε₂ in both, and no such range is 0.05 eV wide. Within that stretch it comes nearest at 0.49 eV, where ε is −23 + 69i at 42° from c and 17 + 54i at 21° from a."]}, "run_times": {"this_property": ["r²SCAN single point with independent-particle optics (7 atoms, 288 k-points, 151 bands, k·p interpolation between the k-points): 2.3 min on 4 vCPUs (AMD EPYC)."]}}